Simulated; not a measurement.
{"film": "amorphous Ga–Zn oxide (Ga:Zn = 5:1)", "defect": "an oxygen vacancy", "method": "Plane-wave PAW DFT in VASP 6.6.1, with the potentials In_d, Ga_d_GW, Zn, O and H, at 450 eV, in a periodic amorphous cell of about 72 metal atoms, made self-consistent at the one k-point (¼, ¼, ¼). Each run begins with a rough one in PBEsol, which in a charged cell gives a BRMIX warning, as it starts from neutral atoms. Every run is a single point at a structure that r²SCAN relaxed in our DFT code, in a cell that a learned potential had quenched. A defect's structure is a minimum from a search about one site. It needn't be the lowest there, nor its charge the stable one. The cell has one defect for about 100 O, and a uniform background cancels any charge. Its O are matched to the perfect film's by the least movement, which also names any vacant site, and a distance from the defect is from the nearest of that site and its H. r²SCAN and LAK are meta-GGAs, and HSE06 is a screened hybrid. A quadrupole coupling, as NMR sees it, is C_Q = eQV_zz/h, where V_zz is the largest principal value in size of the electric field gradient at the nucleus, with the atoms at rest and no spin. η is that tensor's asymmetry, from 0 to 1, and near 1 the sign of C_Q means little. Q is 2.85783 for ²H, −25.58 for ¹⁷O, 772 for ¹¹⁵In, 107 for ⁷¹Ga and 122 for ⁶⁷Zn, in mb (Pyykkö, Mol. Phys. 116, 1328, 2018), the last good to 8%. The cores are frozen, so their polarisation is left out. The atoms described are any H, any hydroxyl's O, the nearest metal to any H on metal and, where electrons are trapped, the nearby metal or pair of metals whose spheres gain most s electrons in r²SCAN. Beside an H, those must also match the metals that hold the electrons in our DFT code. If that leaves no O or no metal, the most changed one is added, which is that within 4 Å whose 1s level the defect moves most, up or down. In, Ga and Zn count as bonded to O within 2.65, 2.35 and 2.5 Å, and to H within 2.45, 2.2 and 2.25, and H to O within 1.3.", "film's_making": "The film is modelled by 8 cubic, periodic and stoichiometric cells of 174 atoms, with no surface and no hydrogen of their own. A learned potential cooled each from a melt, at 10 K/ps from 1,900 to 700 K, at no pressure. r²SCAN relaxed the cells to zero pressure, though a cube keeps a shear stress of about 1 GPa, and aged them: it put a vacancy (neutral, and +2) or a proton at each O, or a hydride beside each metal atom, relaxed, undid that and relaxed again, and kept any form that was over 0.04 eV lower with no O–O or metal–metal bond. A wider search can still find lower ones. A sputtered or ALD film isn't made so, and its structure may differ.", "known_errors": "Against PySCF's r²SCAN with all electrons in 11 small molecules, the gradients at In, Ga and Zn were on average 10 to 12% too small with the usual potentials, and 2 to 4% with semicore ones, which free the next s and p shells. With either they were about 4% too small at O, and 3% too large at H. In four cells of amorphous InGaZnO₄, semicore potentials raised In's by 10%, Ga's by 9% and Zn's by 4%. No value here is corrected for that. In five defects' cells with the usual potentials, a cutoff of 600 eV or four k-points moved an element's in r²SCAN by under 1% on average. No larger cell was tried, and no second code has repeated a film.", "lab_check": "Against seven measured couplings of Zn, Ga and O in crystalline oxides and hydroxides, r²SCAN's median miss was 20%, which misses our bar of 15%, LAK's 20% and HSE06's 18%. r²SCAN's were 20 to 26% too small at three Ga, 43% at the one Zn, and up to 17% too large at three O. With semicore potentials, which we tried afterwards, its median miss was 18%. We found none at In or H, or in a film.", "series": "Quadrupole couplings: oxygen vacancies in amorphous Ga–Zn oxide (Ga:Zn = 5:1)", "cell": {"name": "cell 5, site 85", "atoms_with_no_defect": "Ga60 Zn12 O102", "side_Å": 12.83, "film's_density_g/cm³": 5.2}, "charge": "+2", "metals_about_the_vacant_site_in_the_perfect_film": "Ga3", "atoms_within_4_Å_of_the_defect_or_described_below,_by_their_numbers_in_this_cell,_xyz_in_Å": "the vacant site: 0.00 0.00 0.00; Ga 32: 1.34 1.20 -0.24; O 76: 1.62 -0.35 0.82; Ga 21: 0.17 -0.83 1.73; O 81: -1.17 0.40 1.65; O 152: 1.65 0.02 -1.80; O 105: 0.37 2.39 0.96; Ga 10: -2.44 0.89 0.34; O 116: -1.69 1.18 -1.66; O 84: -0.55 -2.42 1.15; O 143: -2.99 -0.85 -0.04; O 94: 0.86 2.65 -1.44; Ga 39: 1.28 -1.75 -2.34; Ga 53: -1.65 -0.24 -2.83; O 72: -0.51 -1.75 -2.82; Ga 7: -2.44 -2.26 1.02; O 135: 1.87 -2.82 -0.98; O 141: 3.03 1.72 0.73; Ga 48: 0.77 -3.47 0.33; Ga 50: -0.56 3.51 -0.33; O 170: -2.25 2.79 0.55; O 83: 0.21 -0.67 3.62; Ga 29: 3.50 0.15 1.57; Ga 16: -1.59 0.26 3.58; Ga 59: -0.11 2.86 2.69", "about_this_form": ["The film doesn't go back once this defect is undone, so its changes include a lasting rearrangement."], "nuclei": [{"nucleus": "¹⁷O of atom 83", "is": "the most changed O within 4 Å", "neighbours_(and_how_many_O_each_metal_has)": "Ga at 1.89 Å (4 O), Ga at 1.90 Å (4 O), Ga at 2.02 Å (5 O), Ga at 2.05 Å (5 O)", "from_the_defect_Å": 3.69, "in_the_perfect_film": "Ga at 1.85 Å (4 O), Ga at 1.91 Å (5 O), Ga at 1.95 Å (5 O)", "moved_from_there_Å": 0.79, "in_the_perfect_film_in_r²SCAN": {"C_Q_MHz": 6.61, "η": 0.23}, "C_Q_MHz": {"r²SCAN": -3.11, "LAK": -2.99, "HSE06": -3.17}, "η": {"r²SCAN": 0.57, "LAK": 0.56, "HSE06": 0.58}}, {"nucleus": "⁷¹Ga of atom 32", "is": "the most changed metal within 4 Å", "neighbours": "O at 1.89, 1.95, 1.95, 1.99 and 2.02 Å; nearest metal Ga at 2.92 Å", "from_the_defect_Å": 1.82, "in_the_perfect_film": "O at 1.78, 1.84, 1.87 and 1.87 Å; nearest metal Ga at 2.74 Å", "moved_from_there_Å": 0.82, "in_the_perfect_film_in_r²SCAN": {"C_Q_MHz": -16.2, "η": 0.99}, "C_Q_MHz": {"r²SCAN": 29.2, "LAK": 29.5, "HSE06": 30.1}, "η": {"r²SCAN": 0.58, "LAK": 0.58, "HSE06": 0.59}}], "other_atoms_within_4_Å": {"columns": "the atom (and its neighbours), its distance from the defect in Å, C_Q in MHz in the perfect film in r²SCAN, the same here in r²SCAN, LAK and HSE06, and η here in r²SCAN", "rows": ["O 76 (Ga3) 1.85 5.26 5.40 5.10 5.53 0.39", "Ga 21 (4 O, was 5 O) 1.93 17.8 17.4 17.4 18.1 0.81", "O 81 (Ga3) 2.06 3.45 6.00 5.82 6.08 0.40", "O 152 (Ga3) 2.45 4.94 6.63 6.27 6.80 0.44", "O 105 (Ga3) 2.60 3.82 5.50 5.32 5.61 0.66", "Ga 10 (5 O) 2.62 -23.5 -24.6 -24.8 -25.6 0.22", "O 116 (Ga3) 2.64 5.29 5.70 5.36 5.90 0.14", "O 84 (Ga3) 2.73 5.70 5.49 5.05 5.75 0.33", "O 143 (Ga2Zn) 3.11 5.53 5.15 4.82 5.36 0.79", "O 94 (Ga3) 3.14 5.26 5.89 5.61 6.00 0.30", "Ga 39 (4 O) 3.19 -15.5 14.6 14.6 15.1 0.52", "Ga 53 (4 O) 3.28 16.9 14.6 14.6 15.2 0.95", "O 72 (Ga3) 3.36 5.83 5.26 4.91 5.44 0.12", "Ga 7 (5 O, was 4 O) 3.48 -11.2 -15.4 -15.5 -16.1 0.07", "O 135 (Ga2Zn) 3.53 6.07 6.09 5.69 6.27 0.22", "O 141 (Ga3) 3.56 -5.48 5.76 5.45 5.87 0.23", "Ga 48 (4 O) 3.57 13.3 18.6 18.5 19.1 0.23", "Ga 50 (5 O) 3.57 -18.9 14.8 14.7 15.1 0.67", "O 170 (Ga3Zn, was Ga3) 3.63 4.73 2.26 2.17 2.30 0.62", "Ga 29 (5 O, was 4 O) 3.84 -30.8 28.2 28.2 29.0 0.47", "Ga 16 (5 O, was 4 O) 3.93 20.1 25.3 25.5 26.1 0.39", "Ga 59 (5 O) 3.93 -13.9 -17.5 -17.7 -18.0 0.35"]}, "run_times": ["r²SCAN ground state, with core levels and field gradients, in VASP, 2 runs (173 to 174 atoms): 496 to 687 s each on 16 vCPUs (AMD EPYC, Intel Xeon).", "LAK ground state, with core levels and field gradients, in VASP (173 atoms): 1,628 s on 16 vCPUs (Intel Xeon).", "HSE06 ground state, with core levels and field gradients, in VASP (173 atoms): 2,849 s on 16 vCPUs (Intel Xeon)."]}